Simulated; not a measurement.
{"formula": "Gd2CrN2H2", "space_group": "I4/mmm", "property": "magnetic ground state among collinear orders", "method": {"name": "r²SCAN", "program": "dft", "known_error": "On metals of V to Ni other than oxides and halides in our tests, it told rightly whether a magnet has a net moment or is an antiferromagnet in 82 of 96, made strong magnets' net moments 14% too large on average, and gave moments to 13 of 22 that have no magnetic order. Its competing phases and elements may have used any of our builds. Put on one zero, their energies agreed within 0.13 meV per atom in nine of ten, but about one magnetic run in fifty ended in another state."}, "notes": ["The moments are spins alone, and a site's is that within a sphere whose radius is about 0.4 of its atom's shortest bond.", "Plain r²SCAN's moments in the antiferromagnetic metals that we tested were about right where the measured ones are large, but 1 to 2 μB too high where those are about 2 μB or less. Plain r²SCAN also gives moments, small or large, to many metals that have no magnetic order."], "caution": "Some of these results are doubtful; see the notes after them.", "values": {"magnetic_order": "antiferromagnetic", "kind_of_order_is_decided_in_this_method": false, "net_moment_μB_per_formula_unit": 0.0, "site_moments_μB": {"Gd": [6.85, -6.85], "Cr": [2.23, -2.23]}, "list_of_orders": [{"order": "the ground state's order (spins opposed in none of the Cr–Cr pairs at 3.56 Å, all at 6.86 Å, all of the Gd–Gd pairs at 3.49 Å and all of the Cr–Gd pairs at 3.21 Å)", "energy_meV_per_magnetic_atom": -31}, {"order": "Cr opposed to Gd (spins opposed in none of the Cr–Cr pairs at 3.56 Å, none at 6.86 Å, none of the Gd–Gd pairs at 3.49 Å and all of the Cr–Gd pairs at 3.21 Å)", "energy_meV_per_magnetic_atom": -30}, {"order": "spins opposed in none of the Cr–Cr pairs at 3.56 Å, all at 6.86 Å, all of the Gd–Gd pairs at 3.49 Å and none of the Cr–Gd pairs at 3.21 Å", "energy_meV_per_magnetic_atom": -28}, {"order": "parallel spins", "energy_meV_per_magnetic_atom": 0}, {"order": "spins opposed in all of the Cr–Cr pairs at 3.56 Å, half at 6.86 Å, half of the Gd–Gd pairs at 3.49 Å and half of the Cr–Gd pairs at 3.21 Å", "energy_meV_per_magnetic_atom": 94}]}, "structure": {"cell": {"a": 3.561, "c": 12.68}, "sites": [["Gd", "4e", 0, 0, 0.3454], ["Cr", "2a", 0, 0, 0], ["N", "4e", 0, 0, 0.1624], ["H", "4c", 0, 0.5, 0]], "relaxed_in": "r²SCAN", "starting_structure": "a calculated one, made by putting other elements into a structure from the Materials Project or the Crystallography Open Database and relaxing it with the learned potential PET-OMat"}, "ground_state": {"method": "r²SCAN", "program": "dft", "energy_above_hull_meV_per_atom": 0}, "notes_on_the_results": {"notes": ["By their coarse meshes of k-points, the list's energies can be several meV off.", "The magnetic order is undecided, since the lowest states are too close to rank with confidence. One of them has a net moment of 10.8 μB per formula unit, and the values are for another. Cr spins are parallel out to 5.04 Å, and opposed in all of the Cr–Cr pairs at 6.82 Å and in none at 7.12 Å. Gd spins are opposed in all of the Gd–Gd pairs at 3.49 Å and in none at 3.56 Å. The spins form alternating (001) layers, 2.0 to 2.4 Å apart.", "This is the lowest state found from nine collinear starts. The list's distances and energies, per Gd or Cr atom, are from rougher runs with fewer k-points, on the structure relaxed from parallel spins. With the two compared states relaxed and with the full k-points, this state lies 32 meV per Gd or Cr atom below parallel spins. The list leaves out further states, from −13.7 up."]}}